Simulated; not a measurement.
{"formula": "Na3PtIn3O8", "space_group": "R-3m", "property": "relaxed structure and formation energy", "method": {"name": "r²SCAN", "program": "dft", "known_error": "On oxides and halides in our tests, it missed measured formation enthalpies by 0.07 eV per atom and volumes by 1% on average. Its competing phases and elements may have used any of our builds. Put on one zero, their energies agreed within 0.13 meV per atom in nine of ten, but about one magnetic run in fifty ended in another state."}, "notes": ["A learned potential took the relaxation's first steps, and DFT finished it. No distortion of lower symmetry was looked for, except any that an order of spins or orbitals brings, so the crystal may be unstable against one.", "The values with spin–orbit coupling rest on a further run, with no atom moved. All the others leave it out.", "The hull is built from a list of measured and predicted phases of these elements, in the same method. Most of those were relaxed by a learned potential and then loosely by DFT, which in a few left the potential's cell as it was.", "In our tests the cohesive energies of 22 transition metals missed by 0.4 eV per atom on average, and a compound carries its elements' errors in proportion.", "A label such as O1 counts that element's sites, in the structure's order.", "The formation energy is relative to bcc Na, fcc Pt, tetragonal In and O₂ molecules.", "Our list of phases has no other structure of this formula, so none was compared.", "The gap of an oxide of Zn, Cd, In or tetravalent Sn in r²SCAN is often half the real one.", "With spin–orbit coupling a gap in r²SCAN is usually too narrow, so it needn't be nearer the real one than the gap without."], "values": {"formation_energy_eV_per_atom": -1.663, "energy_above_hull_meV_per_atom": 1, "cohesive_energy_eV_per_atom": 4.25, "band_gap_eV": 2.5, "gap_is_direct": true, "least_direct_gap_eV": 2.5, "density_g_per_cm3": 6.3, "volume_Å3_per_atom": 12.94, "magnetic_order": "none", "formation_energy_with_spin_orbit_eV_per_atom": -1.668, "band_gap_with_spin_orbit_eV": 2.3, "least_direct_gap_with_spin_orbit_eV": 2.3, "dimensions_of_bonding": 3, "is_polar": false, "nearest_neighbours_Å": {"Pt–O": 2.04, "In–O": 2.19, "Na–O": 2.42}, "neighbours": {"Na": "6 O (2 at 2.42 and 4 at 2.43 Å) [NaO₆ octahedron, angles 76 to 104°]", "Pt": "6 O at 2.04 Å [PtO₆ octahedron, angles 85 to 95°]", "In": "6 O (2 at 2.19 and 4 at 2.20 Å) [InO₆ octahedron, angles 78 to 102°]", "O1": "3 In at 2.19 Å and 3 Na at 2.42 Å", "O2": "1 Pt at 2.04 Å, 2 In at 2.20 Å and 2 Na at 2.43 Å"}, "shortest_distances_of_other_pairs_Å": {"Na–Na": 3.22, "Pt–In": 3.22, "In–In": 3.22, "Na–Pt": 3.28, "Na–In": 3.28}, "lowest_mixture_of_other_formulas": [{"formula": "NaInO2", "space_group": "R-3m", "share_of_atoms": 0.622, "formation_energy_eV_per_atom": -1.88, "structure_is_from": "the Materials Project"}, {"formula": "Pt2In2O7", "space_group": "Fd-3m", "share_of_atoms": 0.244, "formation_energy_eV_per_atom": -1.295, "structure_is_from": "the Materials Project"}, {"formula": "Na2PtO3", "space_group": "Fddd", "share_of_atoms": 0.133, "formation_energy_eV_per_atom": -1.335, "structure_is_from": "the Materials Project"}], "energy_above_that_mixture_meV_per_atom": 1}, "structure": {"cell": {"a": 6.431, "c": 16.249}, "sites": [["Na", "9d", 0.5, 0, 0.5], ["Pt", "3a", 0, 0, 0], ["In", "9e", 0.5, 0, 0], ["O", "6c", 0, 0, 0.2622], ["O", "18h", 0.1555, 0.8445, 0.0665]], "relaxed_in": "r²SCAN", "before_relaxation": {"source": "a calculated one from the Alexandria database", "space_group": "R-3m", "cell": {"a": 6.521, "c": 16.56}, "sites": [["Na", "9d", 0.5, 0, 0.5], ["Pt", "3a", 0, 0, 0], ["In", "9e", 0.5, 0, 0], ["O", "6c", 0, 0, 0.2622], ["O", "18h", 0.1551, 0.8449, 0.0661]]}}, "notes_on_the_results": {"notes": ["Through its 6 O, Na shares edges with 4 Na, 2 Pt and 4 In, and corners with 6 In. Through its 6 O, Pt shares edges with 6 Na and 6 In. Through its 6 O, In shares edges with 4 Na, 2 Pt and 4 In, and corners with 6 Na.", "The relaxed crystal is itself among the listed phases, one from Alexandria.", "No moments survive from a start with parallel spins.", "The band gap is direct, at Γ."]}, "run_times": {"relaxation_and_ground_state": ["The learned potential PET-MAD, first guess at the structure, which DFT may not use (15 atoms): 13 s on 4 vCPUs (AMD EPYC).", "r²SCAN single point, 3 runs (15 atoms): from 4 s (3×3×3 k-mesh) to 21 s (6×6×6 k-mesh) on 4 vCPUs, summing to 32 s.", "r²SCAN relaxation (15 atoms, 4×4×4 k-mesh, 6 steps): 14 s on 4 vCPUs (Intel Xeon).", "r²SCAN single point with band energies, 2 runs (15 atoms, 4×4×4 k-mesh): 5 s (bands at 3 k-points) and 18 s (bands at 50 k-points) on 4 vCPUs.", "r²SCAN+SOC single point with band energies, 2 runs (15 atoms, 3×3×3 k-mesh): 7 s (bands at 9 k-points) and 9 s (with a search for the band edges over many further k-points) on 16 vCPUs (Intel Xeon).", "Together these used 9.7 vCPU-minutes."]}}